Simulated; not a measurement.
{"material": "amorphous Sb₃₉Se₄₀Te₂₁", "nominal_atomic_percent": {"Sb": 39.0, "Se": 40.0, "Te": 21.0}, "how_its_cells_were_made": "A learned potential (a NEP) cooled 6 melts of about 100 atoms (starting temperature 1200 K) at 0.7 to 2.1 K/ps, under 0.3 GPa, and another, PET-MAD, annealed them. VASP, in r²SCAN+rVV10 without spin, then relaxed each glass's atoms and volume at 0 K. The melts were cooled under a load, which was chosen to bring six trial glasses near their measured densities. So fast a quench leaves more disorder than a real glass has, and the composition may really crystallise or unmix.", "remarks": ["Some of these results are doubtful; see the notes after them."], "cell": "Number 2 of 5. One cell's values scatter about the glass's.", "atoms_in_the_cell": {"Sb": 40, "Se": 41, "Te": 21}, "structure": {"method": "A learned potential's quench, last relaxed in r²SCAN+rVV10 by our DFT code.", "cubic_cell_side_angstrom": 14.882, "positions_angstrom": {"Sb": [[10.62, 11.89, 12.87], [5.78, 6.13, 0.26], [10.28, 6.8, 11.58], [14.21, 9.53, 9.26], [8.68, 3.54, 13.51], [3.51, 13.92, 10.68], [1.52, 9.22, 5.94], [13.62, 2.42, 7.33], [12.22, 10.28, 5.76], [5.76, 14.03, 4.42], [4.43, 6.09, 6.04], [8.98, 12.53, 1.45], [3.84, 1.22, 1.42], [1.7, 4.81, 9.02], [7.61, 0.84, 7.49], [1.29, 0.49, 4.64], [14.55, 1.25, 11.03], [7.56, 12.14, 9.4], [6.57, 14.58, 13.11], [10.57, 0.83, 11.15], [0.17, 12.79, 7.27], [5.81, 5.11, 9.89], [0.54, 12.22, 13.18], [5.23, 12.07, 0.78], [1.48, 4.83, 14.82], [12.4, 11.35, 2.32], [3.82, 8.76, 12.7], [3.02, 8.33, 2.42], [7.55, 9.16, 13.21], [8.18, 4.4, 2.44], [8.98, 8.94, 4.5], [14.04, 2.26, 1.75], [12.29, 5.42, 5.04], [7.39, 7.96, 7.93], [11.28, 14.86, 3.23], [14.23, 7.41, 12.25], [4.61, 2.39, 12.54], [14.27, 8.15, 1.34], [12.37, 4.38, 14.07], [9.08, 4.14, 6.45]], "Se": [[9.64, 9.82, 11.59], [10.11, 3.51, 0.92], [10.98, 5.73, 7.25], [0.83, 2.83, 3.62], [7.52, 7.02, 5.5], [3.19, 1.65, 10.49], [0.67, 13.62, 10.87], [0.67, 7.71, 3.63], [12.63, 0.84, 12.76], [8.63, 13.35, 7.35], [12.59, 7.13, 10.23], [14.1, 4.17, 9.28], [4.96, 9.2, 0.09], [12.93, 0.57, 9.07], [6.54, 14.31, 10.44], [8.25, 5.72, 9.06], [7.01, 11.23, 2.51], [14.67, 10.66, 0.98], [10.36, 13.2, 10.61], [6.4, 3.55, 0.6], [7.44, 6.6, 12.69], [10.19, 12.6, 3.95], [9.78, 2.23, 8.04], [1.58, 10.81, 8.33], [13.79, 4.85, 1.6], [10.69, 3.51, 4.36], [7.59, 12.28, 13.69], [1.39, 7.62, 14.65], [14.69, 4.79, 12.64], [9.85, 9.69, 6.82], [2.04, 10.55, 11.85], [10.76, 4.15, 11.75], [9.24, 0.91, 13.5], [6.74, 2.9, 11.09], [5.83, 9.74, 11.31], [4.8, 7.55, 8.23], [12.61, 13.68, 1.23], [3.82, 13.81, 13.2], [10.37, 10.38, 0.87], [7.89, 6.88, 1.74], [6.05, 14.69, 1.34]], "Te": [[1.9, 14.04, 1.56], [3.77, 5.61, 2.45], [13.17, 14.77, 5.3], [11.6, 7.12, 14.13], [13.22, 10.73, 12.23], [4.28, 9.26, 4.81], [3.62, 5.03, 12.77], [4.41, 13.86, 6.98], [1.45, 1.68, 7.29], [5.19, 11.42, 7.96], [11.28, 7.63, 3.46], [12.49, 11.83, 8.13], [1.63, 5.72, 6.35], [13.66, 8.09, 6.82], [1.5, 7.47, 10.17], [5.13, 3.68, 7.57], [0.89, 1.79, 14.43], [4.15, 1.49, 4.29], [7.99, 1.06, 4.7], [3.36, 12.1, 3.0], [0.28, 11.54, 4.75]]}}, "density": {"method": "The volume that VASP's r²SCAN+rVV10 gave after the learned potential's quench.", "known_error": "It was about 4% under the measured density in 32 chalcogenide glasses and films.", "g_per_cm3": 5.44}, "thermal_conductivity": {"method": "Calculated by the harmonic theory of Allen and Feldman, in r²SCAN+rVV10 without spin, by our plane-wave PAW DFT code. That relaxed the cell's atoms again at its volume, to 0.003 eV/Å, and found its force constants by perturbation theory, at 300 eV and Γ. They were interpolated to 4×4×4 wavevectors, with the long-ranged forces of the Born charges. A mode's diffusivity sums its couplings to the others by the heat flux, and we gave that sum's delta function a Gaussian's standard deviation of 0.31 meV, which is four spacings of the lower half of the modes. The modes have Bose–Einstein statistics, and the structure is frozen at every temperature. Anharmonicity, the long free paths of sound waves, any electrons' heat and a film's interfaces are left out.", "known_error": "It usually reads low, and it failed its check on changes. For about 35 chalcogenide glasses and films at room temperature, it gave a median of about 0.75 of the measured value, and 0.6 to 1.15 for eight in ten. Most bulk selenides read about 0.7, as did Ge₂Sb₂Te₅, the best-measured film, while one laboratory's films and two Te-rich glasses mostly read high. It followed the changes among bulk Ge–Ga–Se glasses, but among like tellurides it did worse than assuming none. Other temperatures are unchecked, and many such glasses soften or crystallise below 600 K.", "cautions": ["Some of these results are doubtful; see the notes after them."], "at_300_k_w_per_m_k": 0.174, "along_x_y_and_z_at_300_k_w_per_m_k": [0.195, 0.165, 0.163], "by_temperature_w_per_m_k": {"100 K": 0.157, "150 K": 0.167, "200 K": 0.171, "250 K": 0.173, "300 K": 0.174, "400 K": 0.175, "500 K": 0.176, "600 K": 0.176}, "notes_on_the_results": {"cautions": ["In this cell, some interpolated modes away from Γ are imaginary, and are left out."]}}, "notes_on_the_results": {"remarks": ["2 of the 6 melts showed Bragg peaks at first, and ended amorphous only when cooled again, faster.", "1 of the 6 melts ended with crystallites or stacked layers, and is left out."]}, "run_times": ["r²SCAN+rVV10 relaxation, perturbation theory with a field and Allen–Feldman sums in our DFT code (102 atoms): 2,817 s on 16 vCPUs (AMD EPYC)."]}